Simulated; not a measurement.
{"title": "Selective deposition: binding and first reactions of Hf(NEtMe)₄ [tetrakis(ethylmethylamido)hafnium] on bare W(110)", "notation": "A star marks what is bound to the surface. NEtMe is ethylmethylamido.", "series": [{"series": "Selective deposition: Hf(NEtMe)₄ [tetrakis(ethylmethylamido)hafnium] on each surface", "what_changes": "the surface"}, {"series": "Selective deposition: each precursor on bare W(110)", "what_changes": "the precursor"}], "method": {"slab": "The slab was cut from the bulk crystal, with 4 atomic layers. The lowest 2 are held at the bulk's places. For this record DFT relaxed all but the 32 held atoms of the slab's 64 (W₆₄), in a periodic cell of 10.95 by 10.95 Å at 109° (1.13 nm²) that is 30 Å high.", "dft": "Plane-wave PAW DFT, with a cutoff of 510 eV (around which the plane waves fade out), a 3×3 mesh of k-points centred on Γ, Gaussian smearing of 0.2 eV and a dipole correction. Each gas is one molecule in a box, at the same cutoff. Structures were converged on r²SCAN+rVV10's own forces, to 0.03 eV/Å unless a doubt says otherwise, by our optimiser, in which a learned potential only chooses the next point. Each energy is then a single point with a search for lower electronic states, magnetic ones included. The values in optB88-vdW, rev-vdW-DF2 and RPBE are such single points on r²SCAN+rVV10's structures, and not those methods' own minima or saddles. RPBE has no dispersion term, so can put a state that dispersion binds, as it does a large adsorbed molecule, far too high. The values on a finer k-mesh are single points on the same structures.", "search_for_poses": "Poses of the whole molecule were proposed by the learned potential PET-MAD-S 1.6.0 and another learned potential, from 240 starts and by brief heating. DFT relaxed 6 of the lowest. The bound state is the lowest that stayed whole, of those and of the reactions' own starts, and a lower one may exist.", "search_for_reactions": "The sorts of reaction were chosen by rule, from the molecule's groups and the face's sites. Each was searched with the potential PET-MAD (PET-MAD-S 1.6, learned from r²SCAN without spin), with D3(BJ) added, from many docked starts at a few sites of each kind and from the lowest poses, by climbing from half-made bonds and by driving them. DFT followed the likeliest paths of the likeliest sorts, going by their tops and by how firmly their products are held. A product is its own path's, and a lower one may lie at another site. A saddle has a negative curvature in DFT, and was followed down on both sides. No barrier was searched for between the gas, the bound state and a path's own start. A lower path, or another reaction altogether, may exist.", "warnings": "The optimiser's points go through the program's interface for dynamics, which can warn of a trajectory's energy whenever the search jumps to an unrelated structure. A real change of electronic state at a given structure shows against its single point, and is then listed as a doubt.", "states": "All of these are r²SCAN+rVV10's, unless a key names another method. An atom's number is its place in the cell, and a bonded neighbour is any atom within about 1.3 times the sum of the covalent radii, which at a saddle can be a mere contact. Energies count from the surface before the step, with any arriving gas far away. An imaginary wavenumber is from DFT's curvature along a direction that the optimiser's model gave, so its size is a lower limit. Where a molecule has no bound empty level, its LUMO is a state of its box. A d band's centre is taken from 10 eV below the Fermi level to 5 eV above. The dipole is the whole cell's, and is positive where its positive end is on top. Lists of vibrations hold the other atoms still, and so can give a smaller imaginary one. Positions are those of the molecule and the atoms that hold it, with the vacuum along +z."}, "known_errors": ["This method's transition states missed our check against measurements: r²SCAN+rVV10 put 18 of 19, mostly of small molecules on silicon and metals, lower against the gas than experiments do, and was off by 0.38 eV on average (76% of their mean size, or 3.7 decades in a rate at 250 °C), and rev-vdW-DF2 by 0.30 eV (59%). A second check judged r²SCAN+rVV10's mean errors by pass marks that we fixed beforehand. Its measurements are mostly of small molecules, and its desorptions mostly of weakly bound ones, near 200 K. The 55 free-energy barriers to desorption from metals were 22% off, mostly too high, which passes, but is no better than guessing one value for all (rev-vdW-DF2 was 30% off, mostly too low, and misses). Without Au and Ag r²SCAN+rVV10's error is 32%, which would miss. The 31 on bare oxides and graphite were 18% off, which passes (rev-vdW-DF2 was 29% off, and misses). The 20 prefactors of desorption were 1.5 decades off, mostly too high, which only just passes, but is no better than guessing one value for all. The 16 free-energy barriers to a first reaction on metals were 26% off, mostly too low, which misses (rev-vdW-DF2 was 26% off, mostly too low, and misses). The 14 free-energy barriers to a layer's decomposition on metals were 51% off, mostly too high, which misses, and is no better than guessing one value for all (rev-vdW-DF2 was 50% off, and misses). The worst was four times too high, in a perfect layer that left its fragments no free site, and 3 more layers gave no value. The 10 chances that a precursor reacts at a collision were 4.2 decades off, too high in 8, which misses, and is no better than guessing one value for all (rev-vdW-DF2 was 4.0 decades off, too high in 8, and misses). About half of those references are our estimates from the dose that saturates a face, whereas the calculation is for its best site. The 12 chances that H₂ or CH₄ reacts at a collision with a metal were 1.6 decades off, too high in 12, which passes (rev-vdW-DF2 was 1.0 decades off, too high in 10, and passes). The 43 full layers' densities were 27% off, which misses. On metals the outcome was right for 42 of 43 molecules that react on heating, and 18 of 27 that leave whole, which misses. Another 5 of its slowest cases hadn't ended. No rate was checked for a precursor of Mo, Ru or Hf, on a native oxide, or for any precursor on a layer.", "In r²SCAN+rVV10, 39 bound states moved by 0.02 eV on average (1% of the binding), and by 0.2 eV at most. The tops of 34 fastest reactions moved by 0.11 eV (11% of the barrier): four were lower by 0.1 to 0.5 eV, and three were higher, the worst by 0.8 and 1.2 eV. Once a slower reaction's top fell by 0.5 eV, which made it the fastest. Both searches share their potentials and their rules for sites, so they can miss the same path.", "Outside the rates, energies are electronic ones, extrapolated to no smearing, with no zero-point, thermal or entropy terms and no spin–orbit coupling. They hold for this slab and coverage, and the slab's size wasn't varied for this case.", "The face is one ideal slab, without steps, defects or impurities other than any that its description names, and it carries one such molecule in each cell.", "These are calculated steps on ideal slabs, and no forecast of whether or where a film grows, even where the methods agree. A rule that we built on such steps called 22 of 50 published cases of selective deposition rightly (44%), where always saying “no selectivity” gets 25."], "doubts": ["Some of these results are doubtful; see the notes after them."], "binding": {"value": {"quantity": "adsorption energy, which is negative where it binds. With its sign turned it's the barrier to desorption, if none lies in the way of adsorption", "eV": {"r²SCAN+rVV10": -3.84, "optB88-vdW": -3.2, "rev-vdW-DF2": -3.23, "RPBE": 0.44, "r²SCAN+rVV10 on a finer k-mesh": -3.8}, "agreement": "The slab's 3 methods with dispersion agree on the sign, and span 0.64 eV, or 17% of r²SCAN+rVV10's value. RPBE, without dispersion, has the opposite sign to r²SCAN+rVV10."}, "relaxed_poses_above_the_lowest_in_r²SCAN+rVV10_eV": "0.00, 0.36, 0.50, 0.56, 0.57, 1.08. These are the relaxations' own energies, before any search for a lower magnetic state.", "held_by": "3 bonds between its Hf and the face's W and 3 bonds between its N and the face's W", "shortest_distances_Å": {"its Hf to the face's W": 3.0, "its N to the face's W": 2.31}, "its_most_stretched_bond": "Hf–N, by 7%", "states": {"the surface alone": {"bonded_neighbours_Å": {"W52": "10 W at 2.68 to 3.16", "W56": "10 W at 2.68 to 3.16"}, "bader_charges_e": {"W52": -0.06, "W56": -0.06}, "work_function_eV": 4.99, "d_band_centres_from_the_fermi_level_eV": {"W52": -0.2, "W56": -0.2}, "dipole_e_Å": 0.06}, "the free molecule": {"bonded_neighbours_Å": {"Hf65": "N80 2.03, N68 2.04, N104 2.05, N92 2.05"}, "bader_charges_e": {"Hf65": 2.41}, "homo_lumo_gap_eV": {"r²SCAN+rVV10": 4.32}}, "the bound molecule": {"bonded_neighbours_Å": {"W52": "N104 2.31, 10 W at 2.75 to 3.21, Hf65 3.00", "W56": "N92 2.36, 10 W at 2.75 to 3.23, Hf65 3.06", "Hf65": "N80 2.10, N92 2.16, N68 2.18, N104 2.19, W52 3.00, W56 3.06, W51 3.07"}, "bader_charges_e": {"W52": 0.11, "W56": 0.12, "Hf65": 2.22, "sum over the atoms from the gas": -0.41}, "work_function_eV": 3.05, "dipole_e_Å": 1.28}}, "vibrations": {"method": "r²SCAN+rVV10, harmonic, with imaginary wavenumbers written as negative", "moving_atoms": "C12H32HfN4", "zero_point_energy_less_the_reactants_eV": 0.01, "wavenumbers_per_cm": [3133, 3113, 3106, 3106, 3102, 3100, 3091, 3090, 3082, 3078, 3068, 3060, 3057, 3039, 3027, 3021, 3021, 3020, 3007, 2998, 2979, 2976, 2965, 2917, 2916, 2902, 2879, 2877, 2679, 2668, 2644, 2609, 1522, 1511, 1502, 1497, 1492, 1490, 1481, 1479, 1478, 1475, 1473, 1470, 1461, 1457, 1455, 1452, 1442, 1438, 1430, 1425, 1416, 1403, 1402, 1384, 1382, 1376, 1370, 1369, 1365, 1365, 1352, 1334, 1321, 1308, 1299, 1253, 1227, 1192, 1184, 1168, 1160, 1125, 1124, 1122, 1117, 1104, 1097, 1096, 1094, 1087, 1067, 1062, 1059, 1038, 1037, 1033, 1001, 985, 979, 972, 882, 856, 849, 842, 818, 809, 795, 750, 556, 538, 533, 513, 495, 487, 438, 420, 394, 384, 382, 351, 345, 340, 314, 292, 286, 280, 272, 266, 257, 244, 242, 229, 228, 215, 213, 202, 192, 188, 177, 157, 148, 145, 124, 121, 114, 109, 104, 99, 92, 83, 72, 69, 52, 43, 39]}, "positions_Å": "W51 5.44 -0.02 12.79; W52 4.56 2.58 12.77; W56 7.32 2.61 12.79; Hf65 5.86 1.67 15.32; C66 6.51 -1.77 16.98; C67 6.47 -1.44 15.49; N68 5.45 -0.45 15.07; C69 4.16 -0.96 15.56; H70 6.45 -0.86 17.58; H71 5.70 -2.44 17.28; H72 7.45 -2.27 17.20; H73 6.28 -2.40 14.94; H74 7.45 -1.10 15.16; H75 3.33 -0.37 15.18; H76 4.00 -1.99 15.20; H77 4.11 -0.97 16.65; C78 7.31 1.23 19.44; C79 6.84 2.24 18.39; N80 5.89 1.74 17.41; C81 4.65 1.34 18.06; H82 7.79 0.38 18.97; H83 6.48 0.86 20.05; H84 8.03 1.70 20.11; H85 6.40 3.11 18.93; H86 7.72 2.62 17.87; H87 4.76 0.45 18.70; H88 3.88 1.11 17.33; H89 4.25 2.15 18.70; C90 9.09 0.80 15.99; C91 9.01 2.26 15.63; N92 7.72 2.75 15.12; C93 7.63 4.16 15.56; H94 9.03 0.16 15.09; H95 8.29 0.51 16.68; H96 10.05 0.58 16.45; H97 9.27 2.85 16.53; H98 9.83 2.52 14.92; H99 6.77 4.67 15.12; H100 8.52 4.72 15.23; H101 7.57 4.24 16.65; C102 4.09 4.67 16.89; C103 4.12 4.35 15.40; N104 4.09 2.93 15.00; C105 2.77 2.43 15.39; H106 4.23 5.74 17.01; H107 4.90 4.15 17.40; H108 3.15 4.40 17.36; H109 5.00 4.82 14.96; H110 3.23 4.85 14.92; H111 1.97 2.99 14.84; H112 2.54 2.61 16.45; H113 2.65 1.37 15.19"}, "reactions": [{"sort": "scission of one of its C–H bonds", "equation": "Hf(NEtMe)₄ → C₁₂H₃₁HfN₄* + H*, by C–H scission", "reacting_bonds": {"where_the_path's_search_began": "at a C bonded to three H and one N, over one W atom", "bonds_to_break": ["C105–H111"], "pairs_that_the_search_drew_together": ["H111–W64", "C105–W64"]}, "outcome": "One saddle was found on the path.", "doubts": ["Some of these results are doubtful; see the notes after them."], "values": [{"quantity": "barrier, from the bound molecule to the highest saddle", "eV": {"r²SCAN+rVV10": 0.43, "optB88-vdW": 0.48, "rev-vdW-DF2": 0.41, "RPBE": 0.46, "r²SCAN+rVV10 on a finer k-mesh": 0.43}, "agreement": "The slab's 3 methods with dispersion span 0.07 eV, or 16% of r²SCAN+rVV10's value."}, {"quantity": "energy of the highest saddle, from the reactants apart", "eV": {"r²SCAN+rVV10": -3.41, "optB88-vdW": -2.72, "rev-vdW-DF2": -2.83, "RPBE": 0.9, "r²SCAN+rVV10 on a finer k-mesh": -3.37}, "agreement": "The slab's 3 methods with dispersion agree on the sign, and span 0.69 eV, or 20% of r²SCAN+rVV10's value. RPBE, without dispersion, has the opposite sign to r²SCAN+rVV10."}, {"quantity": "reaction energy with all the products on the surface, from the reactants apart", "eV": {"r²SCAN+rVV10": -4.76, "optB88-vdW": -3.85, "rev-vdW-DF2": -4.0, "RPBE": -0.27, "r²SCAN+rVV10 on a finer k-mesh": -4.69}, "agreement": "The slab's 3 methods with dispersion agree on the sign, and span 0.91 eV, or 19% of r²SCAN+rVV10's value. RPBE, without dispersion, has the same sign as r²SCAN+rVV10."}], "notes": ["In the potential, 1 of the 33 paths that were found reached the product with no saddle."], "states": [{"state": "the path's start", "is": "a minimum", "energy_eV": -3.83, "lengths_Å": {"C105–H111": 1.13, "H111–W64": 2.25, "C105–W64": 2.92}, "bonded_neighbours_Å": {"W64": "10 W at 2.67 to 3.20", "C105": "H113 1.09, H112 1.10, H111 1.13, N104 1.46", "H111": "C105 1.13"}, "bader_charges_e": {"W64": -0.01, "C105": 0.31, "H111": -0.04, "sum over the atoms from the gas": -0.41}, "work_function_eV": 3.04, "dipole_e_Å": 1.28, "other_bonds_since_the_reactants": "W51–Hf65, W51–N68, W52–Hf65, W52–N104, W56–Hf65 and W56–N92 formed"}, {"state": "the saddle", "is": "a saddle", "energy_eV": -3.41, "lengths_Å": {"C105–H111": 1.49, "H111–W64": 1.82, "C105–W64": 2.46}, "imaginary_wavenumber_per_cm": 1136, "bonded_neighbours_Å": {"W64": "H111 1.82, C105 2.46, 10 W at 2.71 to 3.20", "C105": "H113 1.09, H112 1.09, N104 1.45, W64 2.46", "H111": "W64 1.82"}, "bader_charges_e": {"W64": 0.18, "C105": 0.15, "H111": -0.15, "sum over the atoms from the gas": -0.66}, "work_function_eV": 3.07, "dipole_e_Å": 1.26, "other_bonds_since_the_reactants": "W51–Hf65, W51–N68, W52–Hf65, W52–N104, W56–Hf65 and W56–N92 formed"}, {"state": "the path's end", "is": "a minimum", "energy_eV": -4.76, "lengths_Å": {"C105–H111": 2.73, "H111–W64": 2.06, "C105–W64": 2.26}, "bonded_neighbours_Å": {"W64": "H111 2.06, C105 2.26, 10 W at 2.67 to 3.20", "C105": "H113 1.12, H112 1.12, N104 1.46, W64 2.26, W52 2.44, W63 2.51", "H111": "W61 1.88, W49 2.01, W64 2.06"}, "bader_charges_e": {"W64": 0.27, "C105": -0.14, "H111": -0.5, "sum over the atoms from the gas": -1.27}, "work_function_eV": 3.1, "dipole_e_Å": 1.24, "other_bonds_since_the_reactants": "W49–H111, W51–Hf65, W51–N68, W52–Hf65, W52–N104, W52–C105, W56–Hf65, W56–N92 and 2 more formed"}], "vibrations_at_its_top": {"method": "r²SCAN+rVV10, harmonic, with imaginary wavenumbers written as negative", "moving_atoms": "C12H32HfN4", "zero_point_energy_less_the_reactants_eV": -0.14, "wavenumbers_per_cm": [3128, 3123, 3114, 3105, 3105, 3100, 3096, 3093, 3091, 3078, 3071, 3043, 3037, 3034, 3029, 3024, 3020, 3019, 3011, 2989, 2974, 2970, 2966, 2923, 2910, 2901, 2889, 2881, 2730, 2667, 2610, 1796, 1510, 1502, 1498, 1491, 1486, 1480, 1478, 1474, 1473, 1471, 1463, 1458, 1457, 1456, 1449, 1442, 1440, 1429, 1426, 1424, 1403, 1392, 1385, 1384, 1377, 1370, 1366, 1365, 1351, 1346, 1334, 1310, 1303, 1268, 1226, 1208, 1184, 1162, 1159, 1137, 1128, 1124, 1118, 1112, 1103, 1098, 1097, 1089, 1077, 1067, 1060, 1035, 1033, 1018, 1004, 984, 973, 967, 884, 861, 855, 840, 822, 802, 793, 762, 739, 649, 557, 539, 533, 516, 493, 478, 432, 424, 408, 380, 377, 365, 341, 323, 299, 287, 285, 276, 268, 264, 259, 246, 244, 236, 228, 221, 209, 196, 191, 183, 168, 153, 141, 132, 122, 118, 111, 107, 102, 101, 84, 82, 67, 54, 44, 41, -1141]}, "positions_Å": {"the saddle": "W51 5.44 -0.02 12.79; W52 4.58 2.60 12.73; W56 7.31 2.61 12.80; W64 1.82 2.59 12.69; Hf65 5.75 1.73 15.30; C66 6.31 -1.74 17.01; C67 6.33 -1.43 15.52; N68 5.38 -0.40 15.06; C69 4.05 -0.80 15.54; H70 6.27 -0.81 17.59; H71 5.46 -2.37 17.30; H72 7.22 -2.27 17.28; H73 6.09 -2.38 14.97; H74 7.33 -1.15 15.20; H75 3.26 -0.15 15.14; H76 3.82 -1.83 15.20; H77 3.98 -0.79 16.63; C78 7.03 1.25 19.44; C79 6.62 2.29 18.40; N80 5.67 1.84 17.39; C81 4.39 1.50 18.00; H82 7.53 0.41 18.97; H83 6.17 0.88 20.00; H84 7.72 1.70 20.16; H85 6.20 3.17 18.93; H86 7.52 2.64 17.89; H87 4.42 0.56 18.57; H88 3.61 1.40 17.25; H89 4.06 2.29 18.70; C90 8.91 0.75 16.00; C91 8.90 2.22 15.69; N92 7.65 2.77 15.13; C93 7.64 4.18 15.54; H94 8.89 0.14 15.09; H95 8.08 0.47 16.65; H96 9.84 0.49 16.51; H97 9.13 2.77 16.61; H98 9.75 2.47 15.01; H99 6.85 4.76 15.05; H100 8.59 4.67 15.27; H101 7.51 4.28 16.63; C102 3.87 4.66 16.87; C103 4.10 4.39 15.39; N104 3.99 2.99 14.94; C105 2.59 2.60 15.03; H106 3.95 5.74 17.04; H107 4.63 4.15 17.47; H108 2.88 4.35 17.22; H109 5.08 4.77 15.12; H110 3.35 5.01 14.84; H111 1.83 3.59 14.21; H112 2.08 3.03 15.89; H113 2.43 1.53 15.07", "the path's end": "W49 3.67 5.17 12.64; W51 5.50 -0.09 12.78; W52 4.59 2.54 12.81; W56 7.32 2.59 12.80; W61 0.91 5.18 12.63; W63 2.74 0.01 12.66; W64 1.79 2.59 12.63; Hf65 5.96 1.46 15.31; C66 6.98 -1.95 16.91; C67 6.81 -1.58 15.44; N68 5.71 -0.66 15.11; C69 4.49 -1.24 15.70; H70 6.92 -1.06 17.54; H71 6.23 -2.67 17.25; H72 7.97 -2.40 17.04; H73 6.67 -2.55 14.89; H74 7.74 -1.16 15.06; H75 3.61 -0.64 15.48; H76 4.30 -2.24 15.28; H77 4.58 -1.33 16.79; C78 7.27 1.26 19.47; C79 6.78 2.20 18.38; N80 5.88 1.61 17.40; C81 4.64 1.19 18.03; H82 7.82 0.42 19.04; H83 6.46 0.86 20.07; H84 7.95 1.79 20.14; H85 6.27 3.06 18.87; H86 7.64 2.61 17.86; H87 4.77 0.31 18.69; H88 3.89 0.92 17.29; H89 4.21 2.00 18.65; C90 9.16 1.02 16.04; C91 8.97 2.47 15.63; N92 7.63 2.80 15.09; C93 7.32 4.18 15.52; H94 9.18 0.36 15.16; H95 8.39 0.69 16.73; H96 10.13 0.91 16.53; H97 9.15 3.11 16.51; H98 9.77 2.78 14.92; H99 6.38 4.53 15.06; H100 8.12 4.87 15.22; H101 7.20 4.24 16.61; C102 2.54 3.67 16.61; C103 3.83 3.66 15.81; N104 4.09 2.45 14.98; C105 2.92 1.78 14.42; H106 2.61 4.47 17.36; H107 2.38 2.73 17.14; H108 1.67 3.89 15.99; H109 4.68 3.74 16.49; H110 3.87 4.56 15.17; H111 2.19 4.31 13.69; H112 1.97 2.28 14.76; H113 2.79 0.74 14.79"}, "notes_on_the_results": {"doubts": ["In the saddle the molecule comes within 2.4 Å of its periodic image, so the values are those of a crowded layer."]}}, {"sort": "scission of its Hf–NEtMe bond", "equation": "Hf(NEtMe)₄ → Hf(NEtMe)₃* + NEtMe*", "reacting_bonds": {"where_the_path's_search_began": "over one W atom", "bonds_to_break": ["Hf65–N68"], "pairs_that_the_search_drew_together": ["Hf65–W52", "N68–W52"]}, "outcome": "One saddle was found on the path. The product has a lower form, which a learned potential found and DFT relaxed, and the way to it wasn't calculated. The reaction energy is that form's.", "doubts": ["Some of these results are doubtful; see the notes after them."], "values": [{"quantity": "barrier, from the bound molecule to the highest saddle", "eV": {"r²SCAN+rVV10": 0.57, "optB88-vdW": 0.52, "rev-vdW-DF2": 0.53, "RPBE": 0.53, "r²SCAN+rVV10 on a finer k-mesh": 0.58}, "agreement": "The slab's 3 methods with dispersion span 0.05 eV, or 9% of r²SCAN+rVV10's value."}, {"quantity": "energy of the highest saddle, from the reactants apart", "eV": {"r²SCAN+rVV10": -3.27, "optB88-vdW": -2.68, "rev-vdW-DF2": -2.7, "RPBE": 0.97, "r²SCAN+rVV10 on a finer k-mesh": -3.22}, "agreement": "The slab's 3 methods with dispersion agree on the sign, and span 0.59 eV, or 18% of r²SCAN+rVV10's value. RPBE, without dispersion, has the opposite sign to r²SCAN+rVV10."}, {"quantity": "reaction energy with all the products on the surface, from the reactants apart", "eV": {"r²SCAN+rVV10": -3.97, "optB88-vdW": -3.33, "rev-vdW-DF2": -3.34, "RPBE": 0.39, "r²SCAN+rVV10 on a finer k-mesh": -3.91}, "agreement": "The slab's 3 methods with dispersion agree on the sign, and span 0.64 eV, or 16% of r²SCAN+rVV10's value. RPBE, without dispersion, has the opposite sign to r²SCAN+rVV10."}], "notes": ["In the potential, 1 of the 13 paths that were found reached the product with no saddle."], "states": [{"state": "the saddle", "is": "a saddle", "energy_eV": -3.27, "lengths_Å": {"Hf65–N68": 2.47, "Hf65–W52": 2.89, "N68–W52": 2.34}, "imaginary_wavenumber_per_cm": 73, "bonded_neighbours_Å": {"W52": "N68 2.34, 10 W at 2.67 to 3.23, Hf65 2.89", "Hf65": "N80 2.12, N92 2.17, N104 2.22, N68 2.47, W52 2.89, W51 3.02, W63 3.05", "N68": "C69 1.48, C67 1.49, W52 2.34, W49 2.55, Hf65 2.47"}, "bader_charges_e": {"W52": 0.0, "Hf65": 2.14, "N68": -1.23, "sum over the atoms from the gas": -0.48}, "work_function_eV": 3.05, "dipole_e_Å": 1.27, "other_bonds_since_the_reactants": "W49–N68, W51–Hf65, W51–N104, W63–Hf65 and W63–N92 formed"}, {"state": "the settled product", "bonded_neighbours_Å": {"W52": "10 W at 2.67 to 3.24, Hf65 2.80", "Hf65": "N80 2.07, N104 2.15, N92 2.17, W52 2.80, W51 3.07, W63 3.07, W64 3.52", "N68": "C69 1.47, C67 1.50, W49 2.20, W50 2.27"}, "bader_charges_e": {"W52": -0.35, "Hf65": 1.97, "N68": -1.17}, "work_function_eV": 2.93, "dipole_e_Å": 1.34}], "notes_on_the_results": {"doubts": ["In the saddle the molecule comes within 2.6 Å of its periodic image, so the values are those of a crowded layer."]}}], "rates": {"about": "Rates are by transition-state theory, from each named method's energies on r²SCAN+rVV10's structures, with a value for each temperature. The spread is the range of the methods' logarithms. rev-vdW-DF2 and optB88-vdW are close kin, so their agreement shows little. Gases are ideal, with their translation, rigid rotation, symmetry number and spin. Calculated vibrations are r²SCAN+rVV10's harmonic ones, of the whole molecule and of the surface's light atoms that it engages. A small imaginary one counts as real, and any under 50 cm⁻¹ is raised to that. Estimated vibrations come from a rule of ours, which turns a gas's rigid motions into soft vibrations and is fitted to calculated ones, so their prefactors are only typical ones. On 919 calculated states, most of them outside that fit, it misses the free energy's thermal part by 12% on average (about 13-fold in a rate at 280 °C), and by far more with bulky ligands, so it's shifted to match a like calculated state where there is one. Every site is taken to cover 0.2 nm², to match the calculated one, to ignore its neighbours and to trap each molecule that strikes it while it's empty. Desorption follows from that by detailed balance. “At once” marks a constant over kT/h, about 10¹³ s⁻¹, where this theory fails and no spread is given. A reaction's rate is how fast an unreacted site is converted for good, if that were its only reaction. A product can fall back until its by-product leaves, or until a further step uses it up, which is assumed to take a second. Only the time that a site spends unreacted is counted, so a rate can exceed that step's. An H atom that splits off an arriving molecule on a metal is assumed not to return. The rate includes the wait for a molecule, so it can't exceed the collisions, and methods that all reach that limit may still differ on the barrier. Tunnelling, other conformers and a weakly bound molecule's free gliding are left out, so the spread isn't the whole error. These are single steps on an ideal face, and not rates of growth.", "celsius": [150, 250, 350, 450], "gas_pressure_Pa": 10, "log10_collisions_with_a_site_per_second": [4.1, 4.1, 4.0, 4.0], "the_whole_molecule": {"vibrations": "calculated", "entropy_of_adsorption_J_per_mol_K_at_250_C_and_1_bar": -308, "desorption": {"log10_prefactor_per_second_at_250_C": 23.9, "arrhenius_activation_energy_eV_at_250_C": {"r²SCAN+rVV10": 3.83, "rev-vdW-DF2": 3.23, "optB88-vdW": 3.19}, "log10_rate_constant_per_second": {"r²SCAN+rVV10": [-21.7, -12.9, -7.0, -2.8], "rev-vdW-DF2": [-14.5, -7.1, -2.2, 1.4], "optB88-vdW": [-14.1, -6.8, -1.9, 1.6], "spread": [7.6, 6.1, 5.1, 4.4]}}, "log10_share_of_sites_taken_if_it_did_not_react": {"r²SCAN+rVV10": [0.0, 0.0, 0.0, 0.0], "rev-vdW-DF2": [0.0, 0.0, 0.0, 0.0], "optB88-vdW": [0.0, 0.0, 0.0, 0.0], "spread": [0.0, 0.0, 0.0, 0.0]}}, "reactions": [{"equation": "Hf(NEtMe)₄ → C₁₂H₃₁HfN₄* + H*, by C–H scission", "vibrations": "calculated", "over_its_transition_state_from_the_bound_molecule": {"log10_prefactor_per_second_at_250_C": 12.9, "arrhenius_activation_energy_eV_at_250_C": {"r²SCAN+rVV10": 0.31, "rev-vdW-DF2": 0.29, "optB88-vdW": 0.36}, "log10_rate_constant_per_second": {"r²SCAN+rVV10": [9.2, 9.9, 10.4, 10.8], "rev-vdW-DF2": [9.5, 10.1, 10.6, 10.9], "optB88-vdW": [8.6, 9.4, 10.0, 10.4], "spread": [0.9, 0.7, 0.6, 0.5]}}, "log10_reverse_rate_constant_per_second": {"r²SCAN+rVV10": [-3.3, -0.2, 2.0, 3.5], "rev-vdW-DF2": [-1.2, 1.6, 3.4, 4.8], "optB88-vdW": [-0.6, 2.0, 3.8, 5.1], "spread": [2.7, 2.2, 1.8, 1.6]}, "log10_chance_that_a_colliding_molecule_reacts_before_it_leaves": {"r²SCAN+rVV10": [0.0, 0.0, 0.0, 0.0], "rev-vdW-DF2": [0.0, 0.0, 0.0, 0.0], "optB88-vdW": [0.0, 0.0, 0.0, 0.0], "spread": [0.0, 0.0, 0.0, 0.0]}, "log10_rate_per_site_per_second_if_it_were_the_only_reaction": {"r²SCAN+rVV10": [4.1, 4.1, 4.0, 4.0], "rev-vdW-DF2": [4.1, 4.1, 4.0, 4.0], "optB88-vdW": [4.1, 4.1, 4.0, 4.0], "spread": [0.0, 0.0, 0.0, 0.0]}}, {"equation": "Hf(NEtMe)₄ → Hf(NEtMe)₃* + NEtMe*", "note": "By r²SCAN+rVV10 at 150 °C its product mostly falls back, so its rate rests on the assumed further step, and would be higher if that is quicker, as when its parts move apart on the metal or one of them desorbs.", "vibrations": "calculated and estimated", "over_its_transition_state_from_the_bound_molecule": {"log10_prefactor_per_second_at_250_C": 13.1, "log10_rate_constant_per_second": {"r²SCAN+rVV10": [6.2, 7.5, 8.4, 9.1], "rev-vdW-DF2": [6.6, 7.8, 8.7, 9.3], "optB88-vdW": [6.7, 8.0, 8.8, 9.4], "spread": [0.5, 0.5, 0.4, 0.3]}}, "log10_rate_per_site_per_second_if_it_were_the_only_reaction": {"r²SCAN+rVV10": [2.6, 2.1, 1.7, 1.4], "rev-vdW-DF2": [2.3, 1.8, 1.5, 1.2], "optB88-vdW": [2.5, 2.0, 1.6, 1.4], "spread": [0.3, 0.3, 0.2, 0.2]}}]}, "notes_on_the_results": {"doubts": ["The bound molecule comes within 2.4 Å of its periodic image, so its energy includes that contact."]}, "run_times": ["placing of the adsorbate's starts, by geometry alone: 6 s on 4 vCPUs (AMD EPYC).", "relaxations with a learned potential, and not DFT, 2 runs (113 atoms): 1 to 58 s each on one shared H100.", "anneals by molecular dynamics, and relaxations with a learned potential, and not DFT, 3 runs (113 atoms): 46 to 61 s each on one shared H100.", "search for poses with the learned potential PET-MAD-S 1.6.0 and D3 (113 atoms): 1,533 s on 16 vCPUs (AMD EPYC).", "r²SCAN+rVV10 relaxation, with the learned potential PET-MAD choosing the steps, 9 runs (64 to 113 atoms): 95 to 687 s each on 16 vCPUs (AMD EPYC).", "r²SCAN+rVV10 single point, with a search for lower electronic states, 10 runs (64 to 113 atoms): 592 to 894 s each on 16 vCPUs (AMD EPYC).", "r²SCAN+rVV10 relaxation of a molecule in the DFT code, with the learned potential PET-MAD choosing the steps (49 atoms): 45 s on 16 vCPUs (AMD EPYC).", "r²SCAN+rVV10 single point of a molecule in the DFT code, with a search for lower electronic states, 2 runs (49 atoms): 56 to 69 s each on 16 vCPUs (AMD EPYC).", "search for the step's paths with the learned potential PET-MAD and D3(BJ), 2 runs (113 atoms): 3,090 to 5,665 s each on 16 vCPUs (AMD EPYC).", "r²SCAN+rVV10 search for saddles and their ends in the DFT code, with the learned potential PET-MAD choosing the steps, 2 runs (113 atoms): 3,587 to 3,863 s each on 16 vCPUs (AMD EPYC).", "rev-vdW-DF2 single point, with a search for lower electronic states, 3 runs (64 to 113 atoms): 276 to 466 s each on 16 vCPUs (AMD EPYC).", "optB88-vdW single point, with a search for lower electronic states, 3 runs (64 to 113 atoms): 333 to 577 s each on 16 vCPUs (AMD EPYC).", "RPBE single point, with a search for lower electronic states, 3 runs (64 to 113 atoms): 356 to 528 s each on 16 vCPUs (AMD EPYC).", "r²SCAN+rVV10 single point, with a search for lower electronic states, 3 runs (64 to 113 atoms): 919 to 1,003 s each on 60 vCPUs (Intel Xeon).", "rev-vdW-DF2 single point of a molecule in the DFT code, with a search for lower electronic states (49 atoms): 45 s on 16 vCPUs (AMD EPYC).", "optB88-vdW single point of a molecule in the DFT code, with a search for lower electronic states (49 atoms): 45 s on 16 vCPUs (AMD EPYC).", "RPBE single point of a molecule in the DFT code, with a search for lower electronic states (49 atoms): 30 s on 16 vCPUs (AMD EPYC).", "rev-vdW-DF2 single points on 3 structures in the DFT code, with a search for lower electronic states, 2 runs (113 atoms): 1,097 to 1,192 s each on 16 vCPUs (AMD EPYC).", "optB88-vdW single points on 3 structures in the DFT code, with a search for lower electronic states, 2 runs (113 atoms): 1,156 to 1,417 s each on 16 vCPUs (AMD EPYC).", "RPBE single points on 3 structures in the DFT code, with a search for lower electronic states, 2 runs (113 atoms): 1,078 to 1,082 s each on 16 vCPUs (AMD EPYC).", "r²SCAN+rVV10 single points on 3 structures in the DFT code, with a search for lower electronic states, 2 runs (113 atoms): 3,224 to 3,325 s each on 60 vCPUs (Intel Xeon).", "r²SCAN+rVV10 force constants by finite differences in the DFT code, 19 runs (49 to 113 atoms): 368 to 5,514 s each on 16 vCPUs (AMD EPYC)."]}